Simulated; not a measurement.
{"formula": "MgIn", "space_group": "Cm", "property": "orbital make-up of the electronic states", "method": {"name": "r²SCAN, with Löwdin's projections of the states", "program": "our DFT code", "known_error": "In our tests on 61 crystals, our DFT code and VASP agreed within 0.05 eV on a centre and 1 point on a share nine times in ten, but another choice of orbitals often changes a share by 10 to 60% of itself, and typically moves a centre by 0.1 eV, or by 0.3 for an early metal's d and 0.7 for a metal's p."}, "notes": ["Our DFT code projects the states on free atoms' orbitals, made orthogonal by Löwdin's method, and our own script averages over energy, so counts and shares are approximate.", "A shell's centre is the mean energy of the middle 80% of its filled states, over all its element's atoms, and its marks are the means around their 10% and 90% points. Its count includes its share of the bonds, so a formally empty shell has one too.", "Energies are from the Fermi level, and states are counted down to −17 eV. A shell may have gaps between its marks, so its centre is a mean and needn't be a level. Weight in a distant band can pull a mark far out, and the centre too.", "Densities of states are of both spins, and are converged to about 5%, except beside narrow peaks and in dips. Those at the Fermi level are averaged over about 0.1 eV, so beside a steep edge they take in its tail.", "The rest of the states lies in shells that aren't named, such as most elements' outer s, or in no orbital, as between the atoms. Most metals' empty p shells aren't projected on, so their neighbours' counts and shares take in part of that weight.", "These states are calculated without spin–orbit coupling, which would split In 5p."], "caution": "The crystal's structure or ground state is in some doubt; see the notes after the results.", "values": {"filled_shells": {"In 5s": {"electrons_per_atom": 1.5, "centre_eV": -5.14, "lower_mark_eV": -8.3, "upper_mark_eV": -1.2}, "In 5p": {"electrons_per_atom": 2.6, "centre_eV": -3.04, "lower_mark_eV": -6.8, "upper_mark_eV": -0.6}}, "states_at_the_fermi_level_per_eV_per_atom": 0.4, "mean_states_per_eV_per_atom_in_ranges_from_the_fermi_level": {"−1.5 to 0 eV": 0.37, "−0.3 to 0 eV": 0.4, "0 to 0.3 eV": 0.4, "0 to 1.5 eV": 0.43}, "shares_at_the_fermi_level_percent": {"In 5p": 55, "In 5s": 16, "the rest": 29}, "states_at_the_fermi_level_per_eV_per_atom_of_its_element": {"In 5s": 0.13, "In 5p": 0.44}}, "structure": {"cell": {"a": 11.238, "b": 3.361, "c": 7.839, "beta": 108.39}, "sites": [["Mg", "2a", 0, 0, 0], ["Mg", "2a", 0.0576, 0, 0.6065], ["Mg", "2a", 0.367, 0, 0.2668], ["In", "2a", 0.3422, 0, 0.6595], ["In", "2a", 0.6477, 0, 0.3317], ["In", "2a", 0.7186, 0, 0.936]], "relaxed_in": "r²SCAN", "starting_structure": "a calculated one from the Alexandria database"}, "ground_state": {"method": "r²SCAN", "program": "our DFT code", "energy_above_hull_meV_per_atom": 49, "magnetic_order": "none"}, "notes_on_the_results": {"notes": ["Within 1.5 eV of the Fermi level the density of states, per eV and atom and averaged over about 0.1 eV, is highest (0.47) at the upper end of that range. Within 1.5 eV of the Fermi level it is lowest (0.34) at −0.35 eV.", "The remaining notes are on the crystal's structure and ground state.", "The crystal lies 49 meV per atom above another structure of this formula, a measured one (COD 1538230) in space group P4/mmm."]}, "run_times": {"this_property": ["Our DFT code, r²SCAN single point with density of states (6 atoms, 605 k-points, 3,600-point k-mesh for the density of states): 70 s on 16 vCPUs (Intel Xeon)."]}}